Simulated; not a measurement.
{"formula": "TiH2", "space_group": "Fm-3m", "property": "relaxed structure and ground state", "method": {"name": "revPBE", "program": "dft", "in_general": "The crystal is relaxed with density functional theory in a plane-wave PAW code, using revPBE, a GGA functional, with spin. DFT starts from a learned potential's guess (PET-MAD or PET-OMat) where that lies near the starting structure, and from the starting structure too where the guess goes far. A few collinear magnetic orders are tried wherever a moment survives, and the relaxation keeps the starting symmetry unless such an order lowers it. All this is at 0 K, for perfectly ordered crystals, without zero-point energy, spin–orbit coupling, a Hubbard U or long-range dispersion forces."}, "caution": "Some of these results are doubtful; see the notes after them.", "values": {"volume_Å3_per_atom": 7.32, "density_g_per_cm3": 3.77, "formation_energy_eV_per_atom": -0.404, "band_gap_eV": 0.0, "magnetic_order": "ferromagnetic", "net_spin_moment_μB_per_formula_unit": 0.09, "largest_atomic_spin_moment_μB": 0.06}, "structure": {"cell": {"a": 4.445}, "sites": [["Ti", "4a", 0, 0, 0], ["H", "8c", 0.25, 0.25, 0.25]], "relaxed_in": "revPBE", "starting_structure": "a calculated one from the Materials Project", "before_relaxation": {"space_group": "Fm-3m", "cell": {"a": 4.409}, "sites": [["Ti", "4a", 0, 0, 0], ["H", "8c", 0.25, 0.25, 0.25]]}}, "measured": ["Measured at an unlisted temperature, in space group I4/mmm: a = 3.193 Å and c = 4.267 Å (Yakel, Acta Crystallographica 11, 46, 1958; COD 2310984). That crystal had deuterium in place of hydrogen. The relaxed volume is 0.9% larger. The relaxed crystal is more symmetric than the measured one: its cell's shape differs by strains of up to 3.8%."], "notes_on_the_results": {"notes": ["Relaxed TiH₂: space group Fm-3m, 3 atoms in the primitive cell, 7.32 Å³ per atom, 3.77 g/cm³", "Neighbours: Ti has 8 H at 1.92 Å and 12 Ti at 3.14 Å [TiH₈ cube]. H has 4 Ti at 1.92 Å.", "Formation energy: −0.404 eV per atom, from hcp Ti (space group P6_3/mmc) and H₂ molecules.", "Magnetism: undecided, since the lowest states are too close to rank with confidence. The results here are for one of them, which is ferromagnetic, with a net moment of 0.09 μB per formula unit (μ₀M = 0.049 T). The moments within atomic spheres, whose radii are about 0.4 of each atom's shortest bond and so grow with it, are Ti 0.06 μB. DFT often gives a metal weak moments that the real one lacks, so these may not be real.", "This is the lowest state found from five collinear starts. On the structure relaxed from parallel spins, rougher runs with fewer k-points give the states these energies in meV per Ti: parallel, −2.5; no moments, 0. With each relaxed and with the full k-points, the best other state lies 0.3 meV per Ti higher.", "Band gap (revPBE): none, so it is a metal. The density of states at the Fermi level, averaged over about 0.1 eV, is 0.69 per eV per atom. Its spin polarisation is 2%, in favour of the majority spin."]}, "run_times": {"this_calculation": ["The learned potential PET-MAD, first guess at the structure, which DFT may not use (3 atoms): 11 s on 4 vCPUs (AMD EPYC).", "revPBE single point, 8 runs: from 2 s (3 atoms, 11×11×11 k-mesh, spin-polarised, light settings) to 6 s (3 atoms, 432 k-points, spin-polarised) on 4 vCPUs (AMD EPYC), summing to 22 s.", "revPBE relaxation, 4 runs (3 atoms): from 3 s (12×12×12 k-mesh, 6 steps) to 6 s (21×21×21 k-mesh, spin-polarised, 5 steps) on 4 vCPUs (AMD EPYC), summing to 19 s.", "revPBE single point with band energies (3 atoms, 21×21×21 k-mesh, bands at 298 k-points, spin-polarised): 6 s on 4 vCPUs (AMD EPYC).", "Together these used 3.9 vCPU-minutes."]}}